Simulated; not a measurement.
{"formula": "YCo", "space_group": "Cmcm", "property": "orbital make-up of the electronic states", "method": {"name": "r²SCAN, with Löwdin's projections of the states", "program": "our DFT code", "known_error": "In our tests on 61 crystals, our DFT code and VASP agreed within 0.05 eV on a centre and 1 point on a share nine times in ten, but another choice of orbitals often changes a share by 10 to 60% of itself, and typically moves a centre by 0.1 eV, or by 0.3 for an early metal's d and 0.7 for a metal's p."}, "notes": ["Our DFT code projects the states on free atoms' orbitals, made orthogonal by Löwdin's method, and our own script averages over energy, so counts and shares are approximate.", "A shell's centre is the mean energy of the middle 80% of its filled states, over all its element's atoms, and its marks are the means around their 10% and 90% points. Its count includes its share of the bonds, so a formally empty shell has one too.", "Energies are from the Fermi level, and states are counted down to −12 eV, or −17 for Y 4d. A shell may have gaps between its marks, so its centre is a mean and needn't be a level. Weight in a distant band can pull a mark far out, and the centre too.", "Densities of states are of both spins, and are converged to about 5%, except beside narrow peaks and in dips. Those at the Fermi level are averaged over about 0.1 eV, so beside a steep edge they take in its tail.", "The rest of the states lies in shells that aren't named, such as most elements' outer s, or in no orbital, as between the atoms. Most metals' empty p shells aren't projected on, so their neighbours' counts and shares take in part of that weight.", "The d shell of Y is wide enough to take in part of the neighbours' states, so its weight in the filled states and at the Fermi level can be too high.", "The remaining notes are on the crystal's structure and ground state.", "A real form can lie above another if it is made at high pressure or temperature. DFT can also misrank two forms, as r²SCAN puts rutile above anatase, and hcp Co above bcc.", "r²SCAN puts the magnetic metals Cr, Fe and Co too low in energy beside many of their compounds, so one that has been made can seem unstable, most of all where that element is among its competing phases.", "r²SCAN can give a metal moments that are too large, or that the real one lacks, and can choose the wrong order."], "caution": "The crystal's structure or ground state is in some doubt; see the notes after the results.", "values": {"filled_shells": {"Y 4d": {"electrons_per_atom": 2.1, "centre_eV": -1.8, "lower_mark_eV": -3.6, "upper_mark_eV": -0.4}, "Co 3d": {"electrons_per_atom": 7.9, "centre_eV": -2.14, "lower_mark_eV": -3.6, "upper_mark_eV": -0.8}}, "states_at_the_fermi_level_per_eV_per_atom": 0.26, "mean_states_per_eV_per_atom_in_ranges_from_the_fermi_level": {"−1.5 to 0 eV": 1.1, "−0.3 to 0 eV": 0.57, "0 to 0.3 eV": 0.41, "0 to 1.5 eV": 1.11}, "shares_at_the_fermi_level_percent": {"Y 4d": 44, "Co 3d": 33, "the rest": 24}, "states_at_the_fermi_level_per_eV_per_atom_of_its_element": {"Y 4d": 0.23, "Co 3d": 0.17}}, "structure": {"cell": {"a": 4.107, "b": 10.456, "c": 3.894}, "sites": [["Y", "4c", 0, 0.1431, 0.25], ["Co", "4c", 0, 0.4469, 0.25]], "relaxed_in": "r²SCAN", "starting_structure": "a calculated one from the Materials Project"}, "ground_state": {"method": "r²SCAN", "program": "our DFT code", "energy_above_hull_meV_per_atom": 17, "magnetic_order": "antiferromagnetic"}, "notes_on_the_results": {"notes": ["Within 1.5 eV of the Fermi level the density of states, per eV and atom and averaged over about 0.1 eV, is highest (1.79) at +0.80 eV. Within 1.5 eV of the Fermi level it is lowest (0.24) at +0.05 eV.", "The remaining notes are on the crystal's structure and ground state.", "The crystal lies 17 meV per atom above another structure of this formula, one from the Materials Project in space group R-3m.", "In its magnetic order, a distortion strains the crystal by up to 0.6%, which is averaged out in the structure that is given."]}, "run_times": {"this_property": ["Our DFT code, r²SCAN single point with density of states (8 atoms, 315 k-points, 1,836-point k-mesh for the density of states, spin-polarised): 46 s on 16 vCPUs (AMD EPYC)."]}}